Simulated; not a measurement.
{"formula": "Na3B20", "space_group": "Cmmm", "property": "plasma frequency and Fermi velocity", "method": {"name": "r²SCAN", "program": "The DFT code and BoltzTraP2 26.3.1", "known_error": "In our tests on 28 metals, its plasma frequencies missed the measured ones by 13% in the median and were mostly too high, most of all in the magnets Fe and FeSn, at 1.7 and 2.6 times the measured."}, "notes": ["BoltzTraP2 interpolated the bands from 182 irreducible k-points. The sums over the Fermi surface are at 300 K, without spin–orbit coupling. The plasma frequency is Drude's, unscreened. All electrons are taken to have one mean free path λ, which isn't calculated. Correlations that make electrons heavier are left out."], "values": {"plasma_frequency_eV": 2.93, "rms_fermi_velocity_1e5_m_per_s": 6.1, "resistivity_times_mean_free_path_1e-16_ohm_m2": 38.3, "lowest_plasma_frequency_eV": 2.13, "highest_plasma_frequency_eV": 4.04, "resistivity_times_mean_free_path_along_best_axis_1e-16_ohm_m2": 24.8, "resistivity_times_mean_free_path_along_worst_axis_1e-16_ohm_m2": 62.2}, "structure": {"cell": {"a": 5.677, "b": 18.62, "c": 4.128}, "sites": [["Na", "2a", 0, 0, 0], ["Na", "4i", 0, 0.3637, 0], ["B", "4j", 0, 0.2559, 0.5], ["B", "4l", 0, 0.5, 0.2011], ["B", "8n", 0, 0.1741, 0.208], ["B", "8q", 0.15, 0.1153, 0.5], ["B", "8q", 0.1557, 0.453, 0.5], ["B", "8q", 0.2289, 0.2024, 0.5]], "relaxed_in": "r²SCAN", "starting_structure": "a measured one from the Crystallography Open Database"}, "ground_state": {"method": "r²SCAN", "program": "dft", "energy_above_hull_meV_per_atom": 0, "magnetic_order": "none"}, "notes_on_the_results": {"notes": ["The plasma frequency is 4.04 eV along a, 2.23 along c and 2.13 along b, with a root mean square of 2.93. On their own k-mesh, these sums have 0.084 states per eV and atom at the Fermi level.", "The resistivity times λ is 24.8 × 10⁻¹⁶ Ω m² along a, 45.7 along c and 62.2 along b, with a harmonic mean of 38.3."]}, "run_times": {"this_property": ["r²SCAN single point with band energies, 3 runs (23 atoms, 240 k-points): from 8 s (bands at 70 k-points) to 20 s (bands at 320 k-points) on 16 vCPUs (AMD EPYC), summing to 37 s.", "BoltzTraP2, band interpolation and Boltzmann transport, 2 runs (23 atoms, 3 bands): 5 s (70 irreducible k-points) and 5 s (182 irreducible k-points) on 4 vCPUs (AMD EPYC).", "Together these used 11 vCPU-minutes."]}}